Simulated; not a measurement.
{"formula": "AgMnO4", "space_group": "P2_1/c", "property": "point defect", "of": {"defect": "W on Mn's site"}, "method": {"name": "HSE06 supercell at one k-point, with the atoms held where r²SCAN left them after a search in PBEsol, and corrected for its size", "program": "VASP 6.6.1, with our DFT code for the band gap and the permittivities, and pydefect 0.10.1 for the correction", "known_error": "Only two deep acceptors' levels were checked, which were 0.06 and 0.13 eV deeper than measured."}, "notes": ["Charges from +1 to −1 were calculated, in a supercell of 96 atoms whose images lie 11.1 Å apart. There, at one mean-value k-point, away from Γ, VASP relaxed eleven defect structures with PBEsol, and then, with r²SCAN, the best at each charge that the defect held. A relaxation stops, often at its first step in the second functional, once it is predicted to gain under 4 meV more in the first or 8 meV in the second, and that gain is counted. One that runs out of steps may have up to 50 meV left. The size correction (after Kumagai and Oba) uses a static permittivity of 9.5 to 12.7 by axis.", "Where W has a partly filled d or f shell, its levels are less sure, since its structures and spins come from semilocal functionals, and a hybrid too can misplace such a shell.", "Only the nearest neighbours are listed, so longer bonds may be left out.", "The remaining notes are on the crystal's structure and ground state.", "r²SCAN puts Cu's and Ag's filled d levels too high, so such a compound's gap is typically 0.8 to 1.5 eV too narrow, and can close."], "caution": "Some of these results are doubtful; see the notes after them.", "structure": {"cell": {"a": 5.568, "b": 8.269, "c": 8.687, "beta": 126.11}, "sites": [["Ag", "4e", 0.0986, 0.0395, 0.343], ["Mn", "4e", 0.3915, 0.6884, 0.6532], ["O", "4e", 0.1973, 0.646, 0.0892], ["O", "4e", 0.23, 0.5612, 0.4826], ["O", "4e", 0.2818, 0.2264, 0.788], ["O", "4e", 0.4212, 0.6152, 0.8369]], "relaxed_in": "r²SCAN", "starting_structure": "a measured one from the Crystallography Open Database"}, "values": {"host_band_gap_eV": 1.44, "stable_charges": [0, -1], "transition_levels": [{"charges": "0/-1", "above_valence_band_eV": null, "below_conduction_band_eV": null}]}, "ground_state": {"method": "r²SCAN", "program": "our DFT code", "energy_above_hull_meV_per_atom": 75, "magnetic_order": "none"}, "notes_on_the_results": {"notes": ["VASP then ran HSE06 on two of the defect's structures and on the perfect cell, with the atoms held. Those are the states that were stable in r²SCAN or might become so, with any other spin that lay lowest in PBEsol but that neither of the two could hold, and the hybrid hasn't tested any other charge. The valence-band top is the perfect cell's highest level, moved by r²SCAN's step from its k-point to the true top, and the gap of 1.4 eV is HSE06's by our DFT code.", "A carrier is widely spread in the hybrid. In so small a cell its exchange with itself and the size correction then make its level too deep, so that isn't settled. In our tests such acceptors came out 0.15 to 0.35 eV deeper than measured.", "As the Fermi level rises through the gap, the defect's charge goes from 0 to −1. (0/−1) isn't settled, and came out 0.38 eV above the valence-band top and 1.06 eV below the conduction-band bottom. No positive state was found to be stable in the gap.", "Counting from the valence-band top, the study from r²SCAN's energies, in the same gap, has (0/−1) at 0.16 eV.", "At a charge of −1, it has 4 O at 1.77 to 1.81 Å, where Mn had 4 O at 1.59 to 1.63 Å. At a charge of 0, with one unpaired electron, it has 4 O at 1.77 to 1.83 Å, where Mn had 4 O at 1.59 to 1.63 Å.", "At a charge of 0, HSE06 leaves a force of 1.2 eV/Å, net of any in the perfect cell, on an atom, so that state might gain up to some tenths of an eV by relaxing. At a charge of 0 a carrier has a wide orbital, which in so small a cell gains up to 0.10 eV too much by exchange with itself, so it may be bound that much less.", "Another form of this crystal is 5 meV per atom lower, so this one may be unstable to a distortion that this supercell can't hold."]}, "run_times": {"this_property": ["Our DFT code, r²SCAN single point (24 atoms, 36 k-points): 14 s on 4 vCPUs (Intel Xeon 6975P-C).", "Our DFT code, HSE06 single point with band energies (24 atoms, 54 k-points, bands at 2 k-points): 3.3 min on 16 vCPUs (AMD EPYC).", "Our DFT code, r²SCAN single point with band energies (24 atoms, 60 k-points, bands at 4 k-points): 20 s on 16 vCPUs (Intel Xeon).", "Our DFT code, r²SCAN DFPT Γ-point phonons, permittivity and Born charges with their ground state (24 atoms, 120 k-points, further k-points of its own for the field's response): 10 min on 16 vCPUs (Intel Xeon).", "pydefect, finite-size charge corrections, 11 runs: 2 to 4 s each on 4 vCPUs (AMD EPYC), summing to 33 s.", "Its runs, timed or not, include those on the perfect crystal, and the semilocal search for the defect's structures."]}}